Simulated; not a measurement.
{"formula": "Nd2Te3", "space_group": "Pnma", "property": "the f ion's valence, multiplet and levels, and the gap that they leave", "method": {"name": "the Hubbard-I limit, starting from the crystal as relaxed in r²SCAN+rVV10", "program": "Elk 10.2.4; Quantum ESPRESSO 7.5 for the free ion's tabulated level and orbital", "run_in": "PBEsol", "as_run": ["Hubbard-I limit, from all-electron PBEsol without spin in Elk, with Nd's 4f electrons held in its core. The model omits their mixing with the bands, and their crystal field. The count is changed on every Nd at once, so a dilute one's levels may differ."], "by_quantity": ["band gap: PBEsol with Hubbard-I f levels", "effective moment of the f ion: the free ion's multiplets, at 300 K", "position of the lowest empty 4f level, valence of the f ion: Hubbard-I limit"], "in_general": "All-electron PBEsol holds the f electrons in the core. Half an electron more or fewer gives the energy to gain or lose one. The free ion's multiplets are added, scaled to the lanthanides' measured spectra and ionisation energies (NIST). Mixing, crystal field and relaxation are left out. The loss energy is within 0.4 eV of EuO's and Ce₂O₃'s measured gaps, the gain energy 1 eV under Eu₂O₃'s (arXiv:1203.6771, cond-mat/0503667). Elk gives the crystal's levels, Quantum ESPRESSO the free ion's level and orbital, and TRIQS its multiplets. Our own scripts integrate the orbital's repulsion, add these up and choose the valence.", "caveats": ["The f level, and any gap that it sets, moves by about 0.3 eV with the size of the sphere in which the f electrons are held.", "Our PAW files hold the 4f electrons of Nd in the core, as those of a trivalent ion, so its 4f moments and levels are left out unless a method treats that shell by name."]}, "notes": ["Hubbard-I limit, from all-electron PBEsol without spin in Elk, with Nd's 4f electrons held in its core. The model omits their mixing with the bands, and their crystal field. The count is changed on every Nd at once, so a dilute one's levels may differ."], "structure": {"cell": {"a": 12.294, "b": 4.411, "c": 11.982}, "sites": [["Nd", "4c", 0.0166, 0.25, 0.1874], ["Nd", "4c", 0.1961, 0.25, 0.4985], ["Te", "4c", 0.1193, 0.25, 0.9428], ["Te", "4c", 0.2748, 0.25, 0.1982], ["Te", "4c", 0.4569, 0.25, 0.8764]], "relaxed_in": "r²SCAN+rVV10", "starting_structure": "a measured one from the Crystallography Open Database"}, "values": {"f_ion's_valence_in_the_Hubbard-I_limit": 3, "energy_to_lift_an_f_electron_into_the_empty_bands_in_the_Hubbard-I_limit_in_eV": 6.0, "energy_to_bring_an_electron_from_the_filled_bands_into_the_f_shell_in_the_Hubbard-I_limit_in_eV": 2.4, "gap_in_the_Hubbard-I_limit_where_it_is_zero_or_a_4f_level_sets_it_in_eV": "under 0.3", "PBEsol_gap_of_the_bands_other_than_f_at_the_valence_in_the_Hubbard-I_limit_in_eV": "under 0.3", "free_f_ion's_effective_moment_at_300_K_in_μB": 3.7}, "notes_on_the_results": {"notes": ["Nd is trivalent here, with three 4f electrons. For each Nd, it would cost 6.0 eV to lift one into the empty bands and 2.4 eV to bring one in from the filled bands.", "With trivalent Nd, the other bands are metallic, or nearly so, in PBEsol, and the 4f levels lie those distances below and above the Fermi level.", "Before rounding, the two costs add up to 8.4 eV. Of that, +0.8 eV comes from Hund's rules and spin–orbit coupling. The other 7.6 eV is mostly the screened repulsion U between evenly spread 4f electrons, and partly the Fermi level's shift as the other bands fill or empty.", "The free ion's ground multiplet is ⁴I9/2, with g = 0.73 and a saturated moment of 3.3 μB, and the next lies 236 meV higher. Its effective moment at 300 K is 3.7 μB.", "Leaving the ion in an excited multiplet gives further strong peaks, which cost up to 1.9 eV more in inverse photoemission (for the strongest peak).", "The words here may give a plain number for what is only a bound, is another crystal's or has no value. The values say which it is."]}, "run_times": {"this_calculation": ["Elk, PBEsol all-electron ground state with f electrons in the core, 3 runs (20 atoms): 6.4 to 9.4 min each on 16 vCPUs (AMD EPYC), summing to 24 min."]}}